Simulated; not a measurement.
{"material": "amorphous Y₀.₇Si₀.₃O₁.₄₁N₀.₁₆ on SiGe₃", "family": "amorphous insulators on silicon, germanium and other cubic channels", "design": {"channel": "SiGe3", "host": "Y", "guest": "Si", "share": 0.3, "nitrogen": 0.1}, "what": "one cell of amorphous Y₀.₇Si₀.₃O₁.₄₁N₀.₁₆", "formula": "Y28N6O57Si12", "method": "Quenched from the melt with the learned potential PET-MAD, which also gave the vibrations, and relaxed with its cell in r²SCAN (our DFT code). The gap with vibrations is from one snapshot, so its difference from the gap at rest is noisy. A gap is at Γ. It passes over one filled level for every 20 anions, and up to as many empty ones that are spread over fewer than ten atoms. The optical permittivity is from r²SCAN in VASP.", "check_against_measurements": {"summary": "This method failed its check, against internal photoemission from one group on 12 channels and photoemission from seven groups on silicon. Between channels, a change in the insulator's conduction edge over the channel's valence edge was 0.68 eV off (root mean square), where 0.5 was allowed and predicting no change gives 0.70. A change of insulator was 0.69 eV off for electrons, against 0.64, and 0.87 for holes, against 0.92. Without silica, both were about twice as far off as predicting no change. Against internal photoemission, the conduction edges of insulators other than silica lay 0.5 eV too low on silicon, on average, and 0.5 eV too high on germanium. Barriers for holes were 0.7 eV too high on average, and Al₂O₃'s and HfO₂'s on silicon 0.9 to 2.3 eV too high. Nine of the alloy channels weren't compared, SiGe among them. The channel's gap, which the barrier for electrons subtracts, is unchecked, as are the density, the permittivity and the bonds.", "properties": {}}, "caveats": ["By our own rule, a cell is partly crystallised if its cations' strongest Bragg peak is over half a perfect crystal's. Glassy ones have 0.15 to 0.4 of it, and some lie between.", "The hybrid's gaps of these glasses can miss those of real films by about 2 eV either way. Silica's is 9.9 eV against a measured 8.9 (Afanas'ev and Stesmans, 2000)."], "quench_ps": 13.8, "partly_crystallised": false, "density_g_cm3": 4.199, "optical_permittivity_zz": 3.367, "gap_ev": {"r2scan": 3.935, "hse06": 4.879, "dielectric_dependent_pbe0": 6.011, "dielectric_dependent_pbe0_with_vibrations": 5.899}, "cations": {"Si": {"anions_around": 4.0, "median_bond_angstrom": 1.651}, "Y": {"anions_around": 6.214, "median_bond_angstrom": 2.308}}, "largest_force_left_ev_angstrom": 0.042, "structure_from_learned_potential": {"lattice_angstrom": [[11.49, 0.0, 0.0], [0.0, 11.49, 0.0], [0.0, 0.0, 11.49]], "sites_fractional": [["O", 0.3803, 0.7341, 0.1355], ["O", 0.1695, 0.8968, 0.1489], ["O", 0.0428, 0.994, 0.6298], ["Y", 0.1922, 0.2794, 0.9534], ["O", 0.4173, 0.2968, 0.2971], ["O", 0.3752, 0.6813, 0.4142], ["Si", 0.9627, 0.5991, 0.3514], ["O", 0.3784, 0.2871, 0.7463], ["O", 0.1966, 0.8734, 0.9238], ["Y", 0.3731, 0.1407, 0.3855], ["O", 0.4192, 0.8578, 0.5416], ["O", 0.3579, 0.8869, 0.3185], ["Y", 0.5064, 0.874, 0.1776], ["Si", 0.4395, 0.8126, 0.4092], ["O", 0.8393, 0.0945, 0.4777], ["Si", 0.2502, 0.5002, 0.1433], ["O", 0.3783, 0.9622, 0.0569], ["Si", 0.5548, 0.6722, 0.8285], ["O", 0.4465, 0.1393, 0.5689], ["Si", 0.6401, 0.0951, 0.1791], ["Y", 0.7044, 0.9654, 0.4015], ["Y", 0.0225, 0.5241, 0.0121], ["Y", 0.7144, 0.5313, 0.0433], ["N", 0.4449, 0.644, 0.9262], ["O", 0.1882, 0.1288, 0.3561], ["Y", 0.9592, 0.3125, 0.744], ["O", 0.8922, 0.7462, 0.6758], ["O", 0.5513, 0.1403, 0.7797], ["Y", 0.1374, 0.3226, 0.3191], ["O", 0.8233, 0.2142, 0.9172], ["Y", 0.8162, 0.3715, 0.2932], ["O", 0.6638, 0.9724, 0.5781], ["Y", 0.1683, 0.0219, 0.7799], ["O", 0.0401, 0.7029, 0.2914], ["Y", 0.4206, 0.4415, 0.8773], ["N", 0.7553, 0.1612, 0.2397], ["O", 0.9614, 0.6422, 0.4915], ["Y", 0.6746, 0.4782, 0.6008], ["Si", 0.2366, 0.9523, 0.0354], ["O", 0.7341, 0.648, 0.5245], ["Si", 0.8464, 0.2213, 0.5413], ["Y", 0.3917, 0.6752, 0.626], ["Y", 0.862, 0.7485, 0.8802], ["Y", 0.0376, 0.0748, 0.4528], ["O", 0.2334, 0.4579, 0.8769], ["Y", 0.8087, 0.0239, 0.9839], ["N", 0.1748, 0.6155, 0.0891], ["O", 0.232, 0.7092, 0.7149], ["Y", 0.2343, 0.6866, 0.9085], ["Y", 0.0648, 0.6323, 0.6752], ["Si", 0.4542, 0.63, 0.074], ["Y", 0.5093, 0.3363, 0.1368], ["O", 0.5453, 0.0567, 0.2806], ["O", 0.5362, 0.5649, 0.7318], ["O", 0.5785, 0.3207, 0.6525], ["O", 0.5846, 0.6595, 0.1294], ["O", 0.5609, 0.5055, 0.449], ["O", 0.9886, 0.2428, 0.5505], ["O", 0.2131, 0.0842, 0.981], ["O", 0.0023, 0.465, 0.3374], ["O", 0.1339, 0.2128, 0.7751], ["N", 0.9484, 0.1441, 0.086], ["O", 0.6565, 0.4448, 0.2116], ["O", 0.2462, 0.5158, 0.2881], ["O", 0.0615, 0.4509, 0.6729], ["O", 0.519, 0.7862, 0.7531], ["Y", 0.3809, 0.4595, 0.4165], ["O", 0.8471, 0.8496, 0.477], ["O", 0.7798, 0.332, 0.4844], ["Y", 0.2233, 0.3565, 0.6498], ["Y", 0.6426, 0.6231, 0.3322], ["O", 0.0054, 0.3382, 0.9382], ["O", 0.3239, 0.5059, 0.5935], ["O", 0.2568, 0.3173, 0.4687], ["O", 0.8614, 0.3804, 0.0945], ["O", 0.8296, 0.5931, 0.3034], ["O", 0.8726, 0.6293, 0.0344], ["O", 0.0379, 0.6487, 0.8621], ["O", 0.3819, 0.2784, 0.9882], ["O", 0.9141, 0.8753, 0.015], ["O", 0.7939, 0.9323, 0.8249], ["Si", 0.9086, 0.2682, 0.0191], ["Y", 0.9896, 0.8498, 0.1745], ["O", 0.6774, 0.9661, 0.1221], ["O", 0.8129, 0.1869, 0.6771], ["O", 0.6832, 0.6684, 0.8865], ["N", 0.5767, 0.8101, 0.354], ["Y", 0.2391, 0.724, 0.2595], ["O", 0.3504, 0.0195, 0.778], ["Y", 0.6844, 0.2899, 0.8167], ["Si", 0.9011, 0.1302, 0.225], ["Y", 0.8428, 0.9733, 0.6509], ["Si", 0.4825, 0.2215, 0.6774], ["N", 0.3953, 0.4969, 0.1033], ["O", 0.5772, 0.1593, 0.0688], ["O", 0.9355, 0.0002, 0.2792], ["O", 0.9647, 0.2281, 0.3082], ["Si", 0.8494, 0.7243, 0.5409], ["O", 0.1728, 0.3783, 0.1265], ["O", 0.7955, 0.4215, 0.7456], ["Y", 0.4262, 0.1066, 0.9345], ["Y", 0.5043, 0.9605, 0.6748], ["O", 0.6016, 0.4009, 0.9529]]}, "structure_after_r2scan": {"lattice_angstrom": [[11.622, -0.067, -0.1], [-0.067, 11.303, 0.036], [-0.1, 0.036, 11.509]], "sites_fractional": [["O", 0.3782, 0.7333, 0.1334], ["O", 0.1688, 0.8948, 0.1454], ["O", 0.0383, 0.9925, 0.6326], ["Y", 0.1926, 0.2799, 0.9542], ["O", 0.4132, 0.2932, 0.2966], ["O", 0.3718, 0.681, 0.415], ["Si", 0.9627, 0.6019, 0.3516], ["O", 0.3808, 0.2843, 0.746], ["O", 0.1986, 0.8671, 0.9215], ["Y", 0.3662, 0.1368, 0.3876], ["O", 0.4191, 0.8597, 0.5408], ["O", 0.3582, 0.8905, 0.3183], ["Y", 0.5044, 0.8748, 0.1779], ["Si", 0.4384, 0.8131, 0.4094], ["O", 0.8374, 0.0972, 0.4766], ["Si", 0.2509, 0.4954, 0.1458], ["O", 0.3765, 0.962, 0.0553], ["Si", 0.5555, 0.6722, 0.8306], ["O", 0.4482, 0.1401, 0.5677], ["Si", 0.6421, 0.0941, 0.1758], ["Y", 0.7018, 0.9688, 0.4005], ["Y", 0.0159, 0.527, 0.0196], ["Y", 0.7135, 0.5359, 0.0479], ["N", 0.448, 0.6423, 0.9274], ["O", 0.1823, 0.1242, 0.3616], ["Y", 0.9617, 0.3136, 0.745], ["O", 0.8905, 0.7482, 0.6754], ["O", 0.5532, 0.1396, 0.7798], ["Y", 0.1362, 0.3214, 0.3229], ["O", 0.8267, 0.216, 0.9141], ["Y", 0.817, 0.3708, 0.2926], ["O", 0.6628, 0.9741, 0.5766], ["Y", 0.1695, 0.0175, 0.779], ["O", 0.0426, 0.7053, 0.2927], ["Y", 0.4247, 0.4391, 0.8765], ["N", 0.7572, 0.1603, 0.2376], ["O", 0.9609, 0.6457, 0.4913], ["Y", 0.6748, 0.4811, 0.6018], ["Si", 0.2365, 0.9489, 0.0325], ["O", 0.7365, 0.6491, 0.5213], ["Si", 0.8482, 0.2251, 0.5405], ["Y", 0.3892, 0.6766, 0.6281], ["Y", 0.8608, 0.7499, 0.8785], ["Y", 0.0314, 0.0702, 0.4542], ["O", 0.2398, 0.4575, 0.8711], ["Y", 0.8039, 0.0243, 0.9821], ["N", 0.1743, 0.6106, 0.0905], ["O", 0.2305, 0.7061, 0.7152], ["Y", 0.2352, 0.6757, 0.9084], ["Y", 0.0617, 0.6345, 0.6777], ["Si", 0.4533, 0.6289, 0.0753], ["Y", 0.5079, 0.3329, 0.1398], ["O", 0.5478, 0.0586, 0.2763], ["O", 0.538, 0.5645, 0.7332], ["O", 0.5797, 0.323, 0.6543], ["O", 0.5825, 0.6601, 0.1317], ["O", 0.5613, 0.5053, 0.4485], ["O", 0.9888, 0.2451, 0.5497], ["O", 0.2112, 0.0818, 0.977], ["O", 0.0023, 0.4665, 0.3377], ["O", 0.1337, 0.2132, 0.776], ["N", 0.9478, 0.1446, 0.0869], ["O", 0.6572, 0.4427, 0.213], ["O", 0.2471, 0.5122, 0.2897], ["O", 0.0649, 0.4515, 0.6714], ["O", 0.5194, 0.7877, 0.7547], ["Y", 0.3828, 0.4574, 0.4182], ["O", 0.8466, 0.8546, 0.4766], ["O", 0.7817, 0.3374, 0.4837], ["Y", 0.2246, 0.3561, 0.6513], ["Y", 0.6443, 0.6237, 0.3338], ["O", 0.0079, 0.341, 0.9399], ["O", 0.3306, 0.5027, 0.5941], ["O", 0.2592, 0.3123, 0.4709], ["O", 0.8624, 0.3835, 0.0917], ["O", 0.8309, 0.5971, 0.3014], ["O", 0.8726, 0.6385, 0.0402], ["O", 0.035, 0.6453, 0.8642], ["O", 0.3815, 0.2764, 0.9888], ["O", 0.9169, 0.8817, 0.0075], ["O", 0.787, 0.9328, 0.823], ["Si", 0.9106, 0.2699, 0.0185], ["Y", 0.9887, 0.8495, 0.1688], ["O", 0.6765, 0.9622, 0.1211], ["O", 0.815, 0.1906, 0.6758], ["O", 0.6833, 0.6702, 0.8895], ["N", 0.5733, 0.8102, 0.3559], ["Y", 0.2386, 0.7245, 0.2574], ["O", 0.3502, 0.0181, 0.7743], ["Y", 0.687, 0.294, 0.819], ["Si", 0.9009, 0.129, 0.224], ["Y", 0.839, 0.976, 0.6512], ["Si", 0.484, 0.2219, 0.6774], ["N", 0.3938, 0.4943, 0.1061], ["O", 0.5796, 0.1584, 0.0641], ["O", 0.9334, 0.9964, 0.2776], ["O", 0.964, 0.2275, 0.3089], ["Si", 0.8509, 0.727, 0.5394], ["O", 0.1755, 0.3702, 0.1299], ["O", 0.7982, 0.4267, 0.7477], ["Y", 0.4257, 0.1059, 0.9306], ["Y", 0.5073, 0.9619, 0.6743], ["O", 0.6036, 0.4019, 0.9549]]}, "run_times": ["r²SCAN and HSE06 on the channel's crystal in our DFT code (8 atoms): 227 s on 16 vCPUs (AMD EPYC).", "melt, quench and vibrations of the glass with PET-MAD, 6 runs (103 atoms): 1,673 to 2,345 s each on 4 vCPUs (AMD EPYC).", "r²SCAN relaxation of the glass in our DFT code, 6 runs (103 atoms): 147 to 451 s each on 16 vCPUs (AMD EPYC, Intel Xeon).", "levels of the glass in our DFT code, once with HSE06 and twice with dielectric-dependent PBE0, 6 runs (103 atoms): 207 to 325 s each on 16 vCPUs (AMD EPYC, Intel Xeon).", "melt and quench of the insulator on the channel with PET-MAD, 10 runs (232 atoms): 556 to 2,090 s each on 16 vCPUs (AMD EPYC, Intel Xeon).", "r²SCAN relaxation of the stack in our DFT code, 10 runs (232 atoms): 200 to 731 s each on 16 vCPUs (AMD EPYC, Intel Xeon)."]}